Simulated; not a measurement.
{"material": "amorphous Nb₆₁Si₃₉ oxide", "family": "optical oxide films and glasses", "design": {"base": "Nb", "second": "Si", "second_percent": 39, "third": null, "third_percent": 0, "fourth": null, "fourth_percent": 0}, "nominal_atomic_percent": {"Nb": 18.46, "O": 69.74, "Si": 11.8}, "method": "One cell of this glass, which learned potentials quenched from the melt and DFT then relaxed. One cell's values scatter about the glass's. Springs kept the hot anions from pairing. So fast a quench leaves more disorder than a real glass has, and the composition may really crystallise or unmix. VASP then calculated the cells in r²SCAN+rVV10 at one k-point, without spin. A learned potential proposes how the ions follow a strain or a field, and directions in which it slides are pinned. That can leave one cell's modulus a fifth too high. The moduli are Voigt's averages, an upper bound. Neighbours are counted within 1.32 times the cation's usual distance to its three nearest anions, and their means are over the cations. The mean bond length averages each kind of bond's median. The formation energy is from the elements' crystals and molecules, with no correction. The electrons' responses are plain r²SCAN's. The spectrum is of independent electrons on a finer mesh, with the empty bands raised by HSE06's shift. Tauc's line is fitted where α is 30,000 to 200,000 per cm, and no gap is given where it ends well below the cells' lowest transitions. The index is at 633 nm, from ε∞ in a finite field, with that spectrum's dispersion.", "check_against_measurements": {"summary": "Against measurements on dense films and bulk glasses of oxides and oxynitrides, this method's mean error, and its root-mean-square error in a change, were: density 1% low and 5% (45 cases); Young's modulus 18% low and 21% (29 cases); index 1% high and 3% (34 cases); dielectric constant κ 3% low and 37% (76 cases); Tauc gap 13% low and 23% (31 cases, and 1 with no value). Over amorphous materials of all sorts, they were 1% high and 2% for 50 bond lengths, and 1% high and 13% for 53 coordination numbers. No formation energy or thermal conductivity was compared.", "properties": {"density": {"bar": "met", "least_change_taken_as_resolved": "12%"}, "Young's modulus": {"bar": "missed, with an error in a change of 21% (23% among films), against a bar of 11% and 64% for predicting no change", "least_change_taken_as_resolved": "26%"}, "refractive index": {"bar": "missed, with an error in a change of 4.1% among films, against a bar of 3.5% and 19% for predicting no change", "least_change_taken_as_resolved": "7%"}, "dielectric constant κ": {"bar": "missed, with an error in a change of 37% (45% among films), against a bar of 15% and 90% for predicting no change", "least_change_taken_as_resolved": "57%"}, "Tauc gap": {"bar": "missed, with an error in a change of 23%, against a bar of 9% and 39% for predicting no change", "least_change_taken_as_resolved": "26%"}, "mean bond length": {"bar": "missed, with an error in a change of 2.7% among films, against a bar of 2% and 22% for predicting no change", "least_change_taken_as_resolved": "4%"}, "mean coordination number": {"bar": "missed, with an error in a change of 13% (15% among films), against a bar of 10% and 69% for predicting no change", "least_change_taken_as_resolved": "17%"}}}, "atoms_in_the_cell": {"Nb": 18, "O": 69, "Si": 12}, "density_g_per_cm3": 3.441, "mean_coordination": 4.767, "mean_bond_length_angstrom": 1.831, "formation_energy_ev_per_atom": -2.86, "static_dielectric_constant": 11.98, "refractive_index": 1.874, "tauc_gap_ev": 4.428, "electronic_dielectric_constant": 3.368, "hse06_gap_between_levels_at_gamma_ev": 4.078, "failures": ["It gave no elastic constants. They came out unstable, which this method's noise can cause."], "structure_from_the_learned_potential": {"cubic_cell_side_angstrom": 11.427, "positions_angstrom": {"Nb": [[5.87, 10.367, 5.516], [9.957, 6.15, 5.026], [8.725, 5.679, 8.48], [9.653, 9.113, 9.761], [1.71, 9.216, 7.275], [0.722, 5.688, 8.01], [9.811, 10.92, 6.763], [5.161, 10.223, 2.085], [4.446, 10.397, 8.332], [8.765, 3.362, 3.114], [6.437, 2.388, 5.816], [4.355, 2.413, 9.539], [4.208, 5.308, 4.848], [1.021, 7.785, 0.358], [6.05, 5.669, 10.358], [7.858, 7.949, 1.236], [2.408, 8.301, 3.672], [6.655, 7.434, 6.814]], "O": [[11.282, 5.898, 6.226], [7.909, 4.895, 9.899], [2.406, 8.026, 10.559], [2.551, 10.535, 8.458], [8.374, 6.406, 6.477], [2.917, 6.606, 4.238], [7.177, 7.103, 11.17], [5.79, 1.55, 10.507], [0.373, 8.557, 3.586], [6.26, 11.248, 0.935], [9.139, 4.477, 4.545], [7.901, 0.065, 10.303], [5.279, 6.729, 5.911], [0.966, 1.039, 1.543], [9.286, 4.028, 7.603], [10.519, 10.975, 2.612], [3.515, 11.096, 1.41], [6.01, 9.146, 7.39], [5.929, 8.67, 1.521], [7.085, 3.791, 2.386], [7.721, 2.293, 4.499], [8.275, 9.2, 2.775], [0.158, 10.38, 6.885], [2.174, 8.913, 5.564], [8.922, 9.776, 7.814], [5.962, 10.865, 3.671], [5.745, 4.069, 5.677], [9.681, 7.214, 1.341], [10.916, 6.02, 3.4], [4.006, 9.186, 3.469], [1.042, 3.848, 7.631], [10.042, 2.026, 2.71], [9.606, 1.363, 7.004], [0.391, 6.037, 0.845], [9.539, 7.941, 4.753], [0.294, 9.389, 1.055], [3.421, 8.255, 8.12], [6.84, 0.248, 6.22], [7.469, 6.41, 2.343], [1.65, 10.499, 3.048], [2.234, 2.379, 5.688], [11.199, 8.29, 10.264], [9.266, 2.104, 9.454], [0.79, 7.712, 7.775], [7.269, 2.472, 7.556], [8.726, 9.201, 11.317], [5.295, 5.598, 3.325], [9.673, 4.515, 1.821], [3.022, 2.257, 10.6], [7.164, 8.797, 5.181], [2.255, 7.837, 1.803], [9.996, 1.005, 0.337], [5.682, 5.171, 0.727], [10.705, 5.622, 9.076], [2.895, 1.331, 3.325], [4.216, 10.468, 6.297], [9.203, 10.471, 5.029], [2.309, 5.949, 9.034], [8.994, 7.519, 8.947], [4.642, 6.872, 10.004], [3.559, 2.954, 7.866], [3.663, 3.707, 3.989], [6.686, 6.381, 8.361], [4.709, 0.73, 8.314], [5.483, 10.336, 9.982], [4.772, 1.612, 5.163], [5.202, 4.163, 9.712], [10.293, 11.008, 9.561], [2.948, 4.904, 6.284]], "Si": [[6.355, 5.249, 2.185], [0.211, 9.817, 2.62], [8.859, 2.503, 7.934], [6.351, 0.083, 10.765], [2.288, 0.343, 2.228], [3.224, 7.257, 9.379], [9.384, 0.719, 10.295], [10.764, 0.921, 1.752], [2.44, 3.468, 6.886], [10.493, 5.91, 1.815], [3.384, 2.214, 4.547], [8.55, 9.141, 4.326]]}}, "structure_relaxed_by_dft": {"cubic_cell_side_angstrom": 11.453, "positions_angstrom": {"Nb": [[5.843, 10.4, 5.487], [9.994, 6.169, 5.057], [8.774, 5.687, 8.486], [9.672, 9.124, 9.781], [1.704, 9.23, 7.321], [0.733, 5.68, 8.032], [9.815, 10.913, 6.82], [5.18, 10.255, 2.09], [4.459, 10.415, 8.346], [8.789, 3.374, 3.128], [6.425, 2.394, 5.835], [4.418, 2.428, 9.513], [4.24, 5.327, 4.854], [1.03, 7.81, 0.369], [6.083, 5.697, 10.363], [7.878, 7.984, 1.246], [2.428, 8.351, 3.705], [6.676, 7.476, 6.849]], "O": [[11.338, 5.906, 6.253], [7.935, 4.912, 9.898], [2.412, 8.033, 10.586], [2.563, 10.542, 8.495], [8.415, 6.432, 6.525], [2.971, 6.66, 4.255], [7.203, 7.117, 11.207], [5.826, 1.55, 10.507], [0.377, 8.592, 3.61], [6.267, 11.277, 0.925], [9.152, 4.531, 4.542], [7.916, 0.031, 10.321], [5.329, 6.748, 5.913], [0.95, 1.02, 1.537], [9.285, 4.007, 7.606], [10.541, 10.988, 2.618], [3.519, 11.112, 1.401], [5.99, 9.171, 7.409], [5.94, 8.694, 1.53], [7.12, 3.803, 2.391], [7.737, 2.344, 4.548], [8.286, 9.234, 2.792], [0.13, 10.371, 6.965], [2.15, 8.933, 5.597], [8.893, 9.745, 7.828], [5.994, 10.928, 3.65], [5.731, 4.079, 5.687], [9.697, 7.247, 1.38], [10.957, 6.061, 3.434], [4.033, 9.254, 3.509], [1.082, 3.842, 7.655], [10.058, 2.025, 2.706], [9.559, 1.325, 7.054], [0.386, 6.07, 0.86], [9.535, 7.946, 4.755], [0.307, 9.422, 1.053], [3.427, 8.265, 8.144], [6.811, 0.241, 6.218], [7.479, 6.439, 2.347], [1.662, 10.527, 3.056], [2.248, 2.38, 5.687], [11.22, 8.315, 10.3], [9.245, 2.107, 9.493], [0.808, 7.714, 7.826], [7.235, 2.47, 7.595], [8.749, 9.218, 11.343], [5.311, 5.59, 3.312], [9.705, 4.543, 1.862], [3.068, 2.27, 10.554], [7.171, 8.851, 5.199], [2.239, 7.88, 1.836], [10.0, 0.974, 0.335], [5.732, 5.168, 0.703], [10.731, 5.606, 9.092], [2.892, 1.348, 3.302], [4.203, 10.484, 6.312], [9.241, 10.485, 5.066], [2.331, 5.948, 9.043], [9.016, 7.516, 8.999], [4.652, 6.882, 10.031], [3.637, 2.959, 7.821], [3.664, 3.729, 3.998], [6.694, 6.421, 8.384], [4.742, 0.722, 8.316], [5.493, 10.351, 10.005], [4.781, 1.608, 5.135], [5.243, 4.187, 9.706], [10.288, 11.037, 9.538], [2.966, 4.919, 6.284]], "Si": [[6.382, 5.261, 2.171], [0.219, 9.839, 2.624], [8.832, 2.491, 7.967], [6.363, 0.073, 10.778], [2.291, 0.341, 2.216], [3.233, 7.263, 9.402], [9.388, 0.709, 10.312], [10.771, 0.905, 1.751], [2.473, 3.473, 6.883], [10.525, 5.945, 1.849], [3.391, 2.225, 4.531], [8.567, 9.171, 4.347]]}}, "run_times": ["melt and quench on the learned potential PET-MAD-S 1.6 (with VASP's single points, to correct its pressure), 6 runs (96 to 99 atoms): 7,385 to 14,129 s each on 4 vCPUs (AMD EPYC).", "r²SCAN+rVV10 relaxation in VASP, 6 runs (96 to 99 atoms): 502 to 1,706 s each on 16 vCPUs (AMD EPYC, Intel Xeon).", "r²SCAN response to a field in VASP, 4 runs (96 to 99 atoms): 2,248 to 3,239 s each on 16 vCPUs (AMD EPYC, Intel Xeon).", "r²SCAN response to a field in VASP (again, by damped steps, as the Born charges had missed their sum rule), 3 runs (96 to 99 atoms): 2,039 to 6,392 s each on 16 vCPUs (AMD EPYC, Intel Xeon).", "r²SCAN+rVV10 force constants in VASP, 4 runs (96 to 99 atoms): 432 to 1,193 s each on 16 vCPUs (AMD EPYC, Intel Xeon).", "r²SCAN+rVV10 elastic constants in VASP, with no result: 1,373 s on 16 vCPUs (AMD EPYC).", "HSE06 levels in VASP, 4 runs (96 to 99 atoms): 256 to 433 s each on 16 vCPUs (AMD EPYC, Intel Xeon).", "r²SCAN optical spectrum in VASP, 4 runs (96 to 99 atoms): 895 to 1,356 s each on 16 vCPUs (AMD EPYC, Intel Xeon).", "r²SCAN+rVV10 elastic constants in VASP, 5 runs (96 to 99 atoms): 968 to 2,365 s each on 16 vCPUs (AMD EPYC)."]}